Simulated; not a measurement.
{"formula": "Rb4Ni3F10", "space_group": "I4/mmm", "property": "Bader charges", "method": {"name": "r²SCAN+U (U = 2.4 eV on Ni), with Bader's analysis of the density", "program": "our DFT code", "known_error": "In our tests on over 100 crystals, our DFT code's and VASP's mean charges of an element differed by 0.01 e in the median, and by about 0.3 e at most, in perchlorates, where our DFT code's match a calculation with all the electrons."}, "notes": ["A Bader charge is not an oxidation state: in a salt it's usually smaller, and in an alloy it also counts how the atoms share the space.", "Our own script averages the atoms' charges, and gives any maximum of the density on a bond between two like atoms of a non-metal or metalloid to those atoms.", "The remaining notes are on the crystal's structure and ground state.", "In our tests on five chlorides and bromides, the gap in r²SCAN with a U was up to 1.5 eV too narrow. We have tested no fluoride, whose gap may be several eV too narrow.", "r²SCAN+U can choose the wrong magnetic order, or give one to a crystal that really has none."], "structure": {"cell": {"a": 4.084, "c": 30.013}, "sites": [["Rb", "4e", 0, 0, 0.2974], ["Rb", "4e", 0, 0, 0.4322], ["Ni", "2a", 0, 0, 0], ["Ni", "4e", 0, 0, 0.136], ["F", "4c", 0, 0.5, 0], ["F", "4e", 0, 0, 0.0679], ["F", "4e", 0, 0, 0.2026], ["F", "8g", 0, 0.5, 0.136]], "relaxed_in": "r²SCAN+U (U = 2.4 eV on Ni)", "starting_structure": "a calculated one from the Alexandria database"}, "values": {"mean_charges_e": {"Rb": 0.9, "Ni": 1.49, "F": -0.81}, "mean_basin_volumes_Å3": {"Rb": 22.7, "Ni": 8.8, "F": 13.3}}, "ground_state": {"method": "r²SCAN+U", "program": "our DFT code", "energy_above_hull_meV_per_atom": 0, "magnetic_order": "antiferromagnetic"}, "run_times": {"this_property": ["Our DFT code, r²SCAN+U single point with Bader charges (34 atoms, 80 k-points, spin-polarised): 1.8 min on 16 vCPUs (Intel Xeon)."]}}